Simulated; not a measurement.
{"series": "Wet etching by acetic acid, with 3 further water molecules: M(OH)₂(H₂O)–OM(OH)₂(H₂O)", "what_changes": "the element M", "about": "These values are gathered from the members' own records, and the series may have further members that aren't given here. A pair of members is compared in the methods that have both. The methods disagree on it if two put it in opposite orders, each by more than any stated margin, and it's otherwise too close to tell if one is within that margin. Signs are counted likewise. A percentage is null where the mean size is within the margin. Agreement between methods doesn't show that they're right.", "quantities": [{"quantity": "the free-energy barrier at 25 °C, in kJ/mol, as the largest rise from the separate reactants, their complex or an intermediate", "methods_and_checks": ["Each cluster is a free molecule, whose name gives the bond that breaks after a dash, or as atoms 1 and 2 of its SMILES, and one step's rate isn't a film's etch rate. The functionals' values are def2-TZVPD single points by PySCF 2.15.1, in SMD water unless another continuum is named, on B3LYP-D4's structures, which a learned potential proposed, and with B3LYP-D4's vibrations. Any CCSD(T) is Psi4 1.11's DLPNO, with MP2's correction to the basis limit and ωB97M-V's solvation. The separate reactants are the cluster alone, and the etchant with its waters, each at 1 mol/L but for water, which is pure. Every method's barrier is along the path whose top is the lowest found by ωB97M-V, though it may start from a minimum beside that path, and every method's highest free energy is on that same path, which needn't be the lowest by the other methods. These calculations missed their check against measurements. ωB97M-V's barriers are 13 kJ/mol (17%) off on average for molecules in water, and order 49 of 53 clearly different pairs rightly, but its differences are about as far off as the measured ones are large. Against films' etch rates it's 27 kJ/mol (30%) off for Si, Ge and their compounds, and 44 (54%) too low for metals' oxides. It orders only 24 of 35 clear pairs of films rightly, and wrongly makes nitride faster than silica in dilute HF, and Ge slower than Si in H₂O₂.", "A metal starts with at most four neighbours here, fewer than it has in many solids, and so may react far more easily than its film. Its levels include its uptake of water, which is taken to be fast, so they aren't like for like with a nonmetal's. It can take up only the case's own few waters, which it shares with any second metal, so it may still have too few."], "members": [{"member": "Al(OH)₂(H₂O)–OAl(OH)₂(H₂O)", "note": "Binding first. The cluster's form has OH(Al) and OH(Al)(Al) in place of the named form's O(Al)(Al) and OH₂(Al), since none was found that is clearly lower by ωB97M-V.", "ωB97M-V": 55.0, "PBE0-D3(BJ)": 52.4, "r²SCAN-D4": 53.4, "LC-ωPBE-D3(BJ)": 55.4, "ωB97M-V in C-PCM": 57.9}, {"member": "Ga(OH)₂(H₂O)–OGa(OH)₂(H₂O)", "note": "Binding first. The cluster's form has OH(Ga) and OH(Ga)(Ga) in place of the named form's O(Ga)(Ga) and OH₂(Ga), since none was found that is clearly lower by ωB97M-V.", "ωB97M-V": 54.4, "PBE0-D3(BJ)": 37.8, "r²SCAN-D4": 48.1, "LC-ωPBE-D3(BJ)": 45.2, "ωB97M-V in C-PCM": 58.0}, {"member": "In(OH)₂(H₂O)–OIn(OH)₂(H₂O)", "note": "Binding first. The cluster's form has OH(In) and OH(In)(In) in place of the named form's O(In)(In) and OH₂(In), since none was found that is clearly lower by ωB97M-V.", "ωB97M-V": 37.8, "PBE0-D3(BJ)": 35.8, "r²SCAN-D4": 40.2, "LC-ωPBE-D3(BJ)": 39.5, "ωB97M-V in C-PCM": 40.0}], "agreement": {"margin": 4.0, "all methods": {"on_each_member's_sign": {"agree": 3, "disagree": 0}, "on_each_pair's_order": {"agree": 1, "disagree": 0, "too_close_to_tell": 2}}, "PBE0-D3(BJ) against ωB97M-V": {"on_each_member's_sign": {"agree": 3, "disagree": 0}, "on_each_pair's_order": {"agree": 1, "disagree": 0, "too_close_to_tell": 2}, "mean_difference": -7.07, "mean_absolute_difference_as_percent_of_the_mean_size": 14.4, "mean_absolute_difference_in_changes_between_members_as_percent_of_their_mean_size": 84.9}, "r²SCAN-D4 against ωB97M-V": {"on_each_member's_sign": {"agree": 3, "disagree": 0}, "on_each_pair's_order": {"agree": 2, "disagree": 0, "too_close_to_tell": 1}, "mean_difference": -1.83, "mean_absolute_difference_as_percent_of_the_mean_size": 7.0, "mean_absolute_difference_in_changes_between_members_as_percent_of_their_mean_size": 50.6}, "LC-ωPBE-D3(BJ) against ωB97M-V": {"on_each_member's_sign": {"agree": 3, "disagree": 0}, "on_each_pair's_order": {"agree": 2, "disagree": 0, "too_close_to_tell": 1}, "mean_difference": -2.37, "mean_absolute_difference_as_percent_of_the_mean_size": 7.7, "mean_absolute_difference_in_changes_between_members_as_percent_of_their_mean_size": 63.4}, "ωB97M-V in C-PCM against ωB97M-V": {"on_each_member's_sign": {"agree": 3, "disagree": 0}, "on_each_pair's_order": {"agree": 2, "disagree": 0, "too_close_to_tell": 1}, "mean_difference": 2.9, "mean_absolute_difference_as_percent_of_the_mean_size": 5.9, "mean_absolute_difference_in_changes_between_members_as_percent_of_their_mean_size": 8.1}}}, {"quantity": "the path's highest free energy above the separate reactants at 25 °C, in kJ/mol", "methods_and_checks": ["Each cluster is a free molecule, whose name gives the bond that breaks after a dash, or as atoms 1 and 2 of its SMILES, and one step's rate isn't a film's etch rate. The functionals' values are def2-TZVPD single points by PySCF 2.15.1, in SMD water unless another continuum is named, on B3LYP-D4's structures, which a learned potential proposed, and with B3LYP-D4's vibrations. Any CCSD(T) is Psi4 1.11's DLPNO, with MP2's correction to the basis limit and ωB97M-V's solvation. The separate reactants are the cluster alone, and the etchant with its waters, each at 1 mol/L but for water, which is pure. Every method's barrier is along the path whose top is the lowest found by ωB97M-V, though it may start from a minimum beside that path, and every method's highest free energy is on that same path, which needn't be the lowest by the other methods. These calculations missed their check against measurements. ωB97M-V's barriers are 13 kJ/mol (17%) off on average for molecules in water, and order 49 of 53 clearly different pairs rightly, but its differences are about as far off as the measured ones are large. Against films' etch rates it's 27 kJ/mol (30%) off for Si, Ge and their compounds, and 44 (54%) too low for metals' oxides. It orders only 24 of 35 clear pairs of films rightly, and wrongly makes nitride faster than silica in dilute HF, and Ge slower than Si in H₂O₂.", "A metal starts with at most four neighbours here, fewer than it has in many solids, and so may react far more easily than its film. Its levels include its uptake of water, which is taken to be fast, so they aren't like for like with a nonmetal's. It can take up only the case's own few waters, which it shares with any second metal, so it may still have too few."], "members": [{"member": "Al(OH)₂(H₂O)–OAl(OH)₂(H₂O)", "ωB97M-V": 9.4, "PBE0-D3(BJ)": 13.2, "r²SCAN-D4": 1.6, "LC-ωPBE-D3(BJ)": 14.1, "ωB97M-V in C-PCM": 2.5}, {"member": "Ga(OH)₂(H₂O)–OGa(OH)₂(H₂O)", "ωB97M-V": 22.8, "PBE0-D3(BJ)": 15.7, "r²SCAN-D4": 7.6, "LC-ωPBE-D3(BJ)": 24.8, "ωB97M-V in C-PCM": 13.9}, {"member": "In(OH)₂(H₂O)–OIn(OH)₂(H₂O)", "ωB97M-V": -54.6, "PBE0-D3(BJ)": -37.6, "r²SCAN-D4": -65.2, "LC-ωPBE-D3(BJ)": -46.9, "ωB97M-V in C-PCM": -68.9}], "agreement": {"margin": 4.0, "all methods": {"on_each_member's_sign": {"agree": 2, "disagree": 0, "too_close_to_tell": 1}, "on_each_pair's_order": {"agree": 2, "disagree": 0, "too_close_to_tell": 1}}, "PBE0-D3(BJ) against ωB97M-V": {"on_each_member's_sign": {"agree": 3, "disagree": 0}, "on_each_pair's_order": {"agree": 2, "disagree": 0, "too_close_to_tell": 1}, "mean_difference": 4.57, "mean_absolute_difference_as_percent_of_the_mean_size": 32.1, "mean_absolute_difference_in_changes_between_members_as_percent_of_their_mean_size": 31.1}, "r²SCAN-D4 against ωB97M-V": {"on_each_member's_sign": {"agree": 2, "disagree": 0, "too_close_to_tell": 1}, "on_each_pair's_order": {"agree": 3, "disagree": 0}, "mean_difference": -11.2, "mean_absolute_difference_as_percent_of_the_mean_size": 38.7, "mean_absolute_difference_in_changes_between_members_as_percent_of_their_mean_size": 9.6}, "LC-ωPBE-D3(BJ) against ωB97M-V": {"on_each_member's_sign": {"agree": 3, "disagree": 0}, "on_each_pair's_order": {"agree": 3, "disagree": 0}, "mean_difference": 4.8, "mean_absolute_difference_as_percent_of_the_mean_size": 16.6, "mean_absolute_difference_in_changes_between_members_as_percent_of_their_mean_size": 7.4}, "ωB97M-V in C-PCM against ωB97M-V": {"on_each_member's_sign": {"agree": 2, "disagree": 0, "too_close_to_tell": 1}, "on_each_pair's_order": {"agree": 3, "disagree": 0}, "mean_difference": -10.0, "mean_absolute_difference_as_percent_of_the_mean_size": 34.7, "mean_absolute_difference_in_changes_between_members_as_percent_of_their_mean_size": 9.6}}}, {"quantity": "the free energy of the whole reaction with the neutral reagent, between separate molecules with no explicit water at 25 °C, in kJ/mol", "methods_and_checks": ["Each cluster is a free molecule, whose name gives the bond that breaks after a dash, or as atoms 1 and 2 of its SMILES, and one step's rate isn't a film's etch rate. The functionals' values are def2-TZVPD single points by PySCF 2.15.1, in SMD water unless another continuum is named, on B3LYP-D4's structures, which a learned potential proposed, and with B3LYP-D4's vibrations. Any CCSD(T) is Psi4 1.11's DLPNO, with MP2's correction to the basis limit and ωB97M-V's solvation. The separate reactants are the cluster alone, and the etchant with its waters, each at 1 mol/L but for water, which is pure.", "Against eight measured equilibria, ωB97M-V's net reactions are 28 kJ/mol (109%) too favourable for the four in which HF replaces a borate's OH, and 6 (47%) off on average for the rest."], "members": [{"member": "Al(OH)₂(H₂O)–OAl(OH)₂(H₂O)", "note": "The form of [OH][Al]([OH])(<-[OH2])[O][Al]([OH])([OH])<-[OH2] that is used has OH(Al) and OH(Al)(Al) in place of the named form's O(Al)(Al) and OH₂(Al), since none was found that is clearly lower by ωB97M-V.", "ωB97M-V": 26.6, "PBE0-D3(BJ)": 30.1, "r²SCAN-D4": 30.0, "LC-ωPBE-D3(BJ)": 30.0, "CCSD(T)": 27.0, "ωB97M-V in C-PCM": 32.4}, {"member": "Ga(OH)₂(H₂O)–OGa(OH)₂(H₂O)", "note": "The form of [OH][Ga]([OH])(<-[OH2])[O][Ga]([OH])([OH])<-[OH2] that is used has OH(Ga) and OH(Ga)(Ga) in place of the named form's O(Ga)(Ga) and OH₂(Ga), since none was found that is clearly lower by ωB97M-V.", "ωB97M-V": 22.5, "PBE0-D3(BJ)": 24.6, "r²SCAN-D4": 25.2, "LC-ωPBE-D3(BJ)": 25.3, "CCSD(T)": 22.4, "ωB97M-V in C-PCM": 27.3}, {"member": "In(OH)₂(H₂O)–OIn(OH)₂(H₂O)", "note": "The form of [OH][In]([OH])(<-[OH2])[O][In]([OH])([OH])<-[OH2] that is used has OH(In) and OH(In)(In) in place of the named form's O(In)(In) and OH₂(In), since none was found that is clearly lower by ωB97M-V.", "ωB97M-V": 8.5, "PBE0-D3(BJ)": 9.1, "r²SCAN-D4": 11.6, "LC-ωPBE-D3(BJ)": 8.7, "CCSD(T)": 9.0, "ωB97M-V in C-PCM": 16.0}], "agreement": {"margin": 4.0, "all methods": {"on_each_member's_sign": {"agree": 3, "disagree": 0}, "on_each_pair's_order": {"agree": 3, "disagree": 0}}, "PBE0-D3(BJ) against ωB97M-V": {"on_each_member's_sign": {"agree": 3, "disagree": 0}, "on_each_pair's_order": {"agree": 3, "disagree": 0}, "mean_difference": 2.07, "mean_absolute_difference_as_percent_of_the_mean_size": 10.8, "mean_absolute_difference_in_changes_between_members_as_percent_of_their_mean_size": 16.0}, "r²SCAN-D4 against ωB97M-V": {"on_each_member's_sign": {"agree": 3, "disagree": 0}, "on_each_pair's_order": {"agree": 3, "disagree": 0}, "mean_difference": 3.07, "mean_absolute_difference_as_percent_of_the_mean_size": 16.0, "mean_absolute_difference_in_changes_between_members_as_percent_of_their_mean_size": 3.9}, "LC-ωPBE-D3(BJ) against ωB97M-V": {"on_each_member's_sign": {"agree": 3, "disagree": 0}, "on_each_pair's_order": {"agree": 3, "disagree": 0}, "mean_difference": 2.13, "mean_absolute_difference_as_percent_of_the_mean_size": 11.1, "mean_absolute_difference_in_changes_between_members_as_percent_of_their_mean_size": 17.7}, "CCSD(T) against ωB97M-V": {"on_each_member's_sign": {"agree": 3, "disagree": 0}, "on_each_pair's_order": {"agree": 3, "disagree": 0}, "mean_difference": 0.267, "mean_absolute_difference_as_percent_of_the_mean_size": 1.7, "mean_absolute_difference_in_changes_between_members_as_percent_of_their_mean_size": 3.3}, "ωB97M-V in C-PCM against ωB97M-V": {"on_each_member's_sign": {"agree": 3, "disagree": 0}, "on_each_pair's_order": {"agree": 3, "disagree": 0}, "mean_difference": 6.03, "mean_absolute_difference_as_percent_of_the_mean_size": 31.4, "mean_absolute_difference_in_changes_between_members_as_percent_of_their_mean_size": 14.9}}}]}